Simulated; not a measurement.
{"material": "A free film of monoclinic (P2₁/c) ZrO2 with (-111) faces, 6 layers of cations thick, at its crystal's own lattice, with 2 × (H2O taken up) on each face of the cell, doped with 1 × (2 Gd for Zr and 1 O vacancy) in the cell", "series": ["A free film of monoclinic (P2₁/c) ZrO2 with (-111) faces, 6 layers of cations thick, at its crystal's own lattice, with both faces ended alike, doped with 1 × (2 Gd for Zr and 1 O vacancy) in the cell. What changes is the ending.", "A free film of a compound in the phase monoclinic (P2₁/c) with (-111) faces, 6 layers of cations thick, at its crystal's own lattice, with 2 × (H2O taken up) on each face of the cell, doped with 1 × (2 Gd for the host's cation and 1 O vacancy) in the cell. What changes is the compound.", "A free film of monoclinic (P2₁/c) ZrO2 with (-111) faces, 6 layers of cations thick, at its crystal's own lattice, with 2 × (H2O taken up) on each face of the cell, doped with 1 × (a dopant's neutral group) in the cell. What changes is the dopant.", "A free film of ZrO2, 6 layers of cations thick, with 4 in each, at its crystal's own lattice, with 2 × (H2O taken up) on each face of the cell, doped with 1 × (2 Gd for Zr and 1 O vacancy) in the cell. What changes is the phase and its face."], "method": "Plane-wave PAW DFT in VASP 6.6.1, with static nuclei and a 600 eV cutoff, on a neutral periodic film of Zr22Gd2O51H8 with 14 Å of vacuum and a dipole correction. It was cut from the crystal's r²SCAN+rVV10 structure (indexed on a cell of 5.130, 5.234 and 5.291 Å at 90.0°, 99.1° and 90.0°), with a face of 6.760 × 7.328 Å at 63.6°. The 4f shell of Gd is held in the core. Energies are on a 1×2 k-mesh that is shifted off Γ. Levels are on a 2×2 one with Γ, which can miss a band's edge, and so are HSE06's energies, as differences from r²SCAN+rVV10's. One-shot HSE06 is HSE06's energy and levels on r²SCAN+rVV10's orbitals, without self-consistency. There is no vibrational energy, substrate or electrode. The cell has 24 cation sites, 4 in each layer, so the dopants aren't dilute. At each depth the learned potential PET-MAD, with an electrostatic term of ours, searched their sites and surroundings, from the undoped film's r²SCAN+rVV10 structure. The dopants stay in the named layers of cations, or for an anion beside them, and anything that only balances their charge may lie about a layer further. The middle is only 2 layers under a face's, so it isn't the bulk. It is both central layers, which dopants may share, so the sign of the vacuum's step there can depend on which the search took. The faces' water and hydroxyls start as in the undoped film. Their protons may move, and their O may be replaced or taken, but they weren't otherwise searched again. A vacancy is the undoped film's site that ends empty, so one at an adsorbed water's or hydroxyl's place means that this has filled the vacancy in the lattice. r²SCAN+rVV10 relaxed the lowest few, with every atom free and steps from PET-MAD, and the other functionals' values are single points on the lowest that keeps the phase, or failing that the lowest. For the solution energy the undoped film takes up 2 cations of bixbyite Gd2O3 and gives off 2 cations of monoclinic ZrO2. By our own mark, a doped film keeps its phase if the bonds of the half of its cations that lie furthest from the dopants are, as vectors, within 0.16 Å of the undoped film's on average.", "known_errors": ["r²SCAN+rVV10's segregation energies, against 4 estimated from annealed surfaces (Y in ZrO2 and Al2O3, Ca in MgO and Mg in Al2O3): 143% off on average (our mark is 50%), and 3 are too large in size; 4 of 4 have the right sign. This missed our marks. Their trends across dopants, and the solution energies, are unchecked.", "The crystals' ionisation energies in HSE06, one-shot or self-consistent, against 9 from photoemission on oxides and GaN: 7% off on average (our mark is 10%), and 3 are too large in size; the changes between them are 71% off (mark 50%), and 24 of 27 go the right way. This missed our marks.", "A search with twice the effort, from another seed, found a lower form, by over 0.05 eV a cell, in 3 of 35 of the dopants' depths that keep their phase. The largest gain was 1.05 eV a cell, or 70% of their mean solution energy.", "With hydrogen on the faces, the levels depend on which of several nearly tied arrangements is lowest. In 33 of our first 94 watered films with several forms, those within 0.1 eV of each other differed by over 0.5 eV in the vacuum's step, and by up to 1.9 eV, or 30% of an ionisation energy.", "In PBEsol, Quantum ESPRESSO's energies for each area differ from VASP's by 1.1% on average, in 82 of our bare films.", "On average over the 319 of our bare ZrO2 films that had both, one-shot HSE06 differs from self-consistent HSE06 by 0.2% in the energy for each area, +0.05 eV (+0.6%) in the ionisation energy and +0.12 eV (+2.4%) in the gap.", "A dopant's own empty level may be further off. One-shot gaps are wider than self-consistent ones by 10% in TiO2, 32% in CeO2, and within 5% of them in our other compounds that had both.", "A doped film often has several nearly tied forms, and which is lowest can change the vacuum's step by 1 eV, or as much as its whole size."], "thickness_at_the_crystal's_density_nm": 1.9, "segregation_energy_eV_per_Gd": {"about": "The film's energy with the dopants there, over that with them in its middle.", "in the top layer": {"r²SCAN+rVV10": -0.905, "r²SCAN": -0.896, "PBEsol": -0.839, "LDA": -0.853, "one-shot HSE06": -0.898, "methods_agree_on_the_sign": "yes"}, "in the second layer": {"r²SCAN+rVV10": -0.244, "r²SCAN": -0.246, "PBEsol": -0.257, "LDA": -0.274, "one-shot HSE06": -0.252, "methods_agree_on_the_sign": "yes"}}, "about_the_edges": "Against the vacuum beside each face. The film's own edges are its last filled and first empty levels, wherever in the film they lie.", "the_undoped_film's_own_edges_eV": {"r²SCAN+rVV10": {"top": {"ionisation_energy": 6.61, "electron_affinity": 2.41}, "bottom": {"ionisation_energy": 6.61, "electron_affinity": 2.41}, "gap": 4.2}, "one-shot HSE06": {"top": {"ionisation_energy": 7.34, "electron_affinity": 1.97}, "bottom": {"ionisation_energy": 7.34, "electron_affinity": 1.97}, "gap": 5.37}}, "about_the_sites": "Coordinations are Hoppe's effective ones, with their weighted bond lengths, and charges are Bader's. A vacancy's place is the undoped film's O site that is left over when the others are paired with the doped film's anions. Those often move so that two or more sites share the vacancy, and another of them, a few Å away, could then as well have been given.", "with_the_dopants": {"in the top layer": {"search": "PET-MAD relaxed 1508 starts, of which 0 left the phase, and r²SCAN+rVV10 relaxed 3. Of PET-MAD's starts, 3 came from the forms that like dopants or hosts take. The others ended +0.06 and +0.11 eV from this one.", "r²SCAN+rVV10_change_in_the_bonds_far_from_them_A": 0.01, "that_change_in_each_layer_from_the_top_A": [0.39, 0.08, 0.03, 0.01, 0.0, 0.01], "solution_energy_eV_per_Gd": {"r²SCAN+rVV10": -0.236, "r²SCAN": -0.204, "PBEsol": -0.221, "LDA": -0.293, "one-shot HSE06": -0.221, "methods_agree_on_the_sign": "yes"}, "change_from_the_undoped_film_in_the_top's_vacuum_over_the_bottom's_eV": {"r²SCAN+rVV10": -1.47, "r²SCAN": -1.48, "PBEsol": -1.43, "LDA": -1.43}, "the_film's_own_edges_eV": {"r²SCAN+rVV10": {"top": {"ionisation_energy": 5.16, "electron_affinity": 0.95}, "bottom": {"ionisation_energy": 6.63, "electron_affinity": 2.41}, "gap": 4.22}, "one-shot HSE06": {"top": {"ionisation_energy": 5.9, "electron_affinity": 0.75}, "bottom": {"ionisation_energy": 7.36, "electron_affinity": 2.22}, "gap": 5.15}}, "r²SCAN+rVV10_sites": [{"what": "Gd", "depth_under_the_top_layer_A": -0.26, "coordination": 6.2, "bond_A": 2.31, "bader_charge_e": 2.11}, {"what": "Gd", "depth_under_the_top_layer_A": -0.44, "distances_to_those_before_A": [3.63], "coordination": 5.8, "bond_A": 2.277, "bader_charge_e": 2.12}, {"what": "O vacancy", "depth_under_the_top_layer_A": -1.99, "distances_to_those_before_A": [3.8, 3.89]}]}, "in the second layer": {"search": "PET-MAD relaxed 1487 starts, of which 0 left the phase, and r²SCAN+rVV10 relaxed 5. Of PET-MAD's starts, 2 came from the forms that like dopants or hosts take. The others ended +0.04, +0.04, +0.08 and +0.30 eV from this one.", "r²SCAN+rVV10_change_in_the_bonds_far_from_them_A": 0.07, "that_change_in_each_layer_from_the_top_A": [0.49, 0.47, 0.2, 0.11, 0.06, 0.04], "solution_energy_eV_per_Gd": {"r²SCAN+rVV10": 0.425, "r²SCAN": 0.447, "PBEsol": 0.36, "LDA": 0.286, "one-shot HSE06": 0.424, "methods_agree_on_the_sign": "yes"}, "change_from_the_undoped_film_in_the_top's_vacuum_over_the_bottom's_eV": {"r²SCAN+rVV10": -0.39, "r²SCAN": -0.39, "PBEsol": -0.4, "LDA": -0.4}, "the_film's_own_edges_eV": {"r²SCAN+rVV10": {"top": {"ionisation_energy": 6.2, "electron_affinity": 1.95}, "bottom": {"ionisation_energy": 6.6, "electron_affinity": 2.34}, "gap": 4.25}, "one-shot HSE06": {"top": {"ionisation_energy": 6.96, "electron_affinity": 1.51}, "bottom": {"ionisation_energy": 7.35, "electron_affinity": 1.9}, "gap": 5.44}}, "r²SCAN+rVV10_sites": [{"what": "Gd", "depth_under_the_top_layer_A": 3.08, "coordination": 7.2, "bond_A": 2.344, "bader_charge_e": 2.13}, {"what": "Gd", "depth_under_the_top_layer_A": 2.76, "distances_to_those_before_A": [3.69], "coordination": 6.8, "bond_A": 2.319, "bader_charge_e": 2.12}, {"what": "O vacancy", "depth_under_the_top_layer_A": 1.25, "distances_to_those_before_A": [3.74, 3.47]}]}, "in the middle": {"search": "PET-MAD relaxed 849 starts, of which 5 left the phase, and r²SCAN+rVV10 relaxed 3. Of PET-MAD's starts, 6 came from the forms that like dopants or hosts take. The others ended +0.03 and +0.24 eV from this one.", "r²SCAN+rVV10_change_in_the_bonds_far_from_them_A": 0.05, "that_change_in_each_layer_from_the_top_A": [0.01, 0.02, 0.07, 0.49, 0.23, 0.12], "solution_energy_eV_per_Gd": {"r²SCAN+rVV10": 0.669, "r²SCAN": 0.693, "PBEsol": 0.618, "LDA": 0.56, "one-shot HSE06": 0.676, "methods_agree_on_the_sign": "yes"}, "change_from_the_undoped_film_in_the_top's_vacuum_over_the_bottom's_eV": {"r²SCAN+rVV10": 0.47, "r²SCAN": 0.47, "PBEsol": 0.43, "LDA": 0.43}, "the_film's_own_edges_eV": {"r²SCAN+rVV10": {"top": {"ionisation_energy": 6.66, "electron_affinity": 2.78}, "bottom": {"ionisation_energy": 6.18, "electron_affinity": 2.3}, "gap": 3.88}, "one-shot HSE06": {"top": {"ionisation_energy": 7.4, "electron_affinity": 2.36}, "bottom": {"ionisation_energy": 6.92, "electron_affinity": 1.88}, "gap": 5.04}}, "r²SCAN+rVV10_sites": [{"what": "Gd", "depth_under_the_top_layer_A": 9.48, "coordination": 6.2, "bond_A": 2.276, "bader_charge_e": 2.11}, {"what": "Gd", "depth_under_the_top_layer_A": 9.29, "distances_to_those_before_A": [3.6], "coordination": 6.9, "bond_A": 2.317, "bader_charge_e": 2.12}, {"what": "O vacancy", "depth_under_the_top_layer_A": 9.72, "distances_to_those_before_A": [1.92, 3.68]}]}}, "r²SCAN+rVV10_structure_with_the_dopants_in_the_top_layer": {"cell_A": [[6.76, 0.0, 0.0], [3.255, 6.566, 0.0], [0.0, 0.0, 35.6]], "fractional_positions": {"H": "0.6086 0.4503 0.8033; 0.6530 0.5964 0.7765; 0.5007 0.9371 0.7724; 0.0329 0.2440 0.7661; 0.9988 0.5205 0.2190; 0.4715 0.1804 0.2024; 0.7230 0.0274 0.2007; 0.1639 0.1245 0.1967", "O": "0.7164 0.4516 0.7858; 0.5117 0.8259 0.7568; 0.0976 0.1851 0.7421; 0.3243 0.5015 0.7402; 0.8263 0.9788 0.7394; 0.8116 0.5372 0.7140; 0.4668 0.1713 0.6941; 0.0364 0.7021 0.6861; 0.4075 0.8221 0.6802; 0.7923 0.2221 0.6615; 0.1370 0.3546 0.6489; 0.7001 0.8765 0.6427; 0.3831 0.5225 0.6321; 0.1073 0.8968 0.6174; 0.7871 0.5462 0.6060; 0.3466 0.0701 0.6011; 0.7031 0.1948 0.5899; 0.0930 0.5880 0.5703; 0.4463 0.7172 0.5602; 0.0044 0.2405 0.5545; 0.6898 0.8885 0.5430; 0.4119 0.2621 0.5294; 0.0939 0.9101 0.5172; 0.6537 0.4337 0.5113; 0.0085 0.5597 0.5006; 0.3962 0.9584 0.4824; 0.7512 0.0842 0.4713; 0.3117 0.6058 0.4655; 0.9943 0.2538 0.4529; 0.7169 0.6289 0.4406; 0.3998 0.2767 0.4277; 0.9590 0.7999 0.4228; 0.3169 0.9218 0.4125; 0.6980 0.3307 0.3925; 0.0552 0.4524 0.3822; 0.6152 0.9731 0.3770; 0.2997 0.6197 0.3628; 0.0226 0.9966 0.3537; 0.7025 0.6456 0.3386; 0.2610 0.1690 0.3336; 0.6315 0.2740 0.3225; 0.9970 0.7036 0.3041; 0.3581 0.8271 0.2949; 0.9168 0.3486 0.2872; 0.5956 0.9871 0.2689; 0.3244 0.3704 0.2670; 0.0157 0.0049 0.2512; 0.5552 0.5457 0.2470; 0.9416 0.6532 0.2311; 0.2302 0.1901 0.2122; 0.6250 0.1710 0.2034", "Gd": "0.1938 0.8359 0.7273; 0.6849 0.3041 0.7224", "Zr": "0.1497 0.4026 0.7071; 0.6929 0.8427 0.7036; 0.5061 0.2109 0.6345; 0.0250 0.6628 0.6256; 0.4612 0.7623 0.6235; 0.9816 0.2090 0.6158; 0.8066 0.5767 0.5453; 0.3318 0.0250 0.5387; 0.7675 0.1262 0.5334; 0.2938 0.5733 0.5259; 0.1129 0.9432 0.4568; 0.6380 0.3909 0.4488; 0.0731 0.4920 0.4445; 0.5974 0.9396 0.4376; 0.4185 0.3104 0.3670; 0.9415 0.7586 0.3608; 0.3762 0.8621 0.3561; 0.9029 0.3063 0.3478; 0.7115 0.6834 0.2785; 0.2367 0.1318 0.2701; 0.6813 0.2345 0.2652; 0.2045 0.6819 0.2624"}}, "run_times": ["a crystal's r²SCAN+rVV10 relaxation in VASP, with steps from PET-MAD (12 atoms): 274 s on 16 vCPUs (AMD EPYC).", "a search of the faces with the learned potential PET-MAD, 4 runs (72 to 84 atoms): 107 to 544 s each on 16 vCPUs (AMD EPYC, Intel Xeon).", "a film's r²SCAN+rVV10 relaxation in VASP, with steps from PET-MAD, 15 runs (72 to 84 atoms): 872 to 4,567 s each on 16 vCPUs (AMD EPYC, Intel Xeon).", "a search of the dopants' sites with the learned potential PET-MAD, 16 runs (83 atoms): 264 to 981 s each on 32 vCPUs (AMD EPYC, Intel Xeon).", "a search of the dopants' sites with the learned potential PET-MAD, 3 runs (83 atoms): 72 to 181 s each on 8 vCPUs (AMD EPYC).", "a film's single points in VASP, in r²SCAN+rVV10, r²SCAN, PBEsol and the LDA, with Bader's charges by critic2, 4 runs (83 to 84 atoms): 1,584 to 2,369 s each on 16 vCPUs (AMD EPYC, Intel Xeon).", "a film's one-shot HSE06 single point in VASP, after one in r²SCAN+rVV10, 4 runs (83 to 84 atoms): 1,437 to 1,770 s each on 32 vCPUs (AMD EPYC).", "a crystal's single points in VASP, in r²SCAN+rVV10, r²SCAN, PBEsol and the LDA, with Bader's charges by critic2 (12 atoms): 253 s on 8 vCPUs (AMD EPYC).", "a crystal's one-shot HSE06 single point in VASP, after one in r²SCAN+rVV10, 2 runs (12 atoms): 197 to 276 s each on 8 vCPUs (AMD EPYC).", "a crystal's r²SCAN+rVV10 relaxation in VASP, with steps from PET-MAD (40 atoms): 1,020 s on 32 vCPUs (Intel Xeon).", "a crystal's single points in VASP, in r²SCAN+rVV10, r²SCAN, PBEsol and the LDA, with Bader's charges by critic2 (40 atoms): 700 s on 32 vCPUs (AMD EPYC).", "a crystal's one-shot HSE06 single point in VASP, after one in r²SCAN+rVV10 (40 atoms): 790 s on 16 vCPUs (AMD EPYC).", "a crystal's single points in VASP, in r²SCAN+rVV10, r²SCAN, PBEsol and the LDA, with Bader's charges by critic2 (12 atoms): 179 s on 16 vCPUs (AMD EPYC)."]}